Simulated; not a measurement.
{"formula": "MgScGaO4", "space_group": "Imma", "property": "Bader charges", "method": {"name": "r²SCAN, with Bader's analysis of the density", "program": "our DFT code", "known_error": "In our tests on over 100 crystals, our DFT code's and VASP's mean charges of an element differed by 0.01 e in the median, and by about 0.3 e at most, in perchlorates, where our DFT code's match a calculation with all the electrons."}, "notes": ["A Bader charge is not an oxidation state: in a salt it's usually smaller, and in an alloy it also counts how the atoms share the space.", "Our own script averages the atoms' charges, and gives any maximum of the density on a bond between two like atoms of a non-metal or metalloid to those atoms.", "The remaining notes are on the crystal's structure and ground state.", "The gap in r²SCAN is typically 20 to 30% too narrow, by our tests."], "structure": {"cell": {"a": 5.943, "b": 6.068, "c": 8.454}, "sites": [["Mg", "4c", 0.25, 0.25, 0.25], ["Sc", "4a", 0, 0, 0], ["Ga", "4e", 0, 0.25, 0.6293], ["O", "8h", 0, 0.007, 0.2468], ["O", "8i", 0.2435, 0.25, 0.0031]], "relaxed_in": "r²SCAN", "starting_structure": "a calculated one from the Alexandria database"}, "values": {"mean_charges_e": {"Mg": 1.75, "Sc": 2.08, "Ga": 1.94, "O": -1.44}, "mean_basin_volumes_Å3": {"Mg": 4.5, "Sc": 8.0, "Ga": 9.0, "O": 13.7}}, "ground_state": {"method": "r²SCAN", "program": "our DFT code", "energy_above_hull_meV_per_atom": 36, "magnetic_order": "none"}, "run_times": {"this_property": ["Our DFT code, r²SCAN single point with Bader charges (14 atoms, 288 k-points): 16 s on 4 vCPUs (AMD EPYC)."]}}